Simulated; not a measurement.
{"material": "amorphous SiO₂/largely crystalline HfO₂ with an oxide layer of 75% Ge and 25% Pr", "family": "dipole layers between amorphous silica and largely crystalline hafnia", "design": {"dopant": "Ge", "codopant": "Pr", "share": 25}, "added_cations_1e14_per_cm2": {"Ge": 5.44, "Pr": 1.81}, "method": "Learned potentials made this structure. NEP89 quenched the two films, and PET-MAD relaxed them, and then, with every mass set to 25 u, melted the middle of the stack at 5000 K, held it at 3200 K for 4.5 ps, cooled it to 1400 K in 9 ps and then to 100 K, and relaxed it. r²SCAN in our DFT code at 500 eV (PAW, Γ point, dipole correction) then relaxed it for up to 12 steps, towards 0.12 eV/Å. Atoms tagged 0 stayed where the potentials put them, and those tagged 2 moved as one body. The undoped stacks' and crystalline oxides' values were calculated beforehand in our DFT code, with the same PAW files. A threshold shift is the vacuum step of a blank, which is the same stack with a layer of HfO₂, less this stack's. The learned potential is poor for open 4f shells, so it melted La in place of Pr, and only the DFT relaxation tells the two apart. There Pr is trivalent, with its 4f electrons held in the core, so their levels are left out of the gap.", "check_against_measurements": "This method missed its check: for six elements, differences between mean shifts were 0.32 V off, where 0.25 was allowed and predicting no change gives 0.44. That supports a large change's direction, and not its size. The other quantities are unchecked. No measured shift was compared for Ge. No measured shift was compared for Pr.", "limits": "There is no silicon channel, gate metal or fixed charge, and the layer was put at the interface by hand. The potentials have no explicit long-range electrostatics. PET-MAD's energies favour large dipoles more than r²SCAN's do, so it probably exaggerates differences between layers. The slab's free faces can set its gap. The melt's height is fixed by an assumed volume for each oxide, which the added thickness mostly repeats.", "note": "This is one small glass. Its step scatters from glass to glass by 0.6 to 1.2 V, depending on the layer, so only the mean of many is a prediction. A state's shares are as our DFT code divides it among the atoms, and another division would give other shares.", "caution": "Some of these results are doubtful; see the notes after them.", "zero_of_the_shifts": "The blank only adds HfO₂ to HfO₂, which should shift nothing, yet its vacuum step lies 0.26 ± 0.05 V from that of the stack with no layer, for an unknown cause. So the zero of these shifts is unsure by about that much, and those from the blank were mostly more negative than the measured ones. This layer's mean shift is negative from the blank and positive from the stack with no layer, so the calculation doesn't show which way it moves a threshold.", "threshold_shift_of_all_cells_V": {"mean": -0.194, "standard_error": 0.071, "cells": 126, "mean_from_the_stack_with_no_layer": 0.079}, "r2SCAN": {"vacuum_step_hafnia_less_silica_eV": -1.724, "slab_gap_eV": 4.101, "highest_filled_state_shares": {"Si": 0.03, "O": 0.94, "Hf": 0.0, "Pr": 0.03, "Ge": 0.0}, "lowest_empty_state_shares": {"Si": 0.02, "O": 0.48, "Hf": 0.38, "Pr": 0.01, "Ge": 0.11}, "threshold_shift_V": 0.196, "largest_force_left_eV_per_angstrom": 0.105, "dopants": {"Ge": {"effective_coordination_number": 4.4, "oxygen_bond_angstrom": 1.8, "share_of_its_oxygens_on_Si": 0.54, "share_of_its_oxygens_on_Hf": 0.54}, "Pr": {"effective_coordination_number": 5.88, "oxygen_bond_angstrom": 2.436, "share_of_its_oxygens_on_Si": 0.82, "share_of_its_oxygens_on_Hf": 0.27}}, "Si_O_Si_bridges": 37, "oxygens_on_one_Si": 22, "O_O_bonds": 0}, "structure_from_the_learned_potentials": {"cell_angstrom": [10.5, 10.5, 29.0], "elements": "Si O O O O O O O O O Si O Si O O Si Si Si O O O O Si O O O O O Si O O Si O O O Si Si O O O O O O O O Si O Si O O Si Si Si O Si Si Si Si O O Si O O Si O O O Si O O Si O O O Hf Hf Hf O O Hf Hf O O O O Hf O O O Hf O O Hf O O O Hf O O Hf Hf Hf O Hf O O O O Hf O Hf O O O Hf Hf O O O O Hf O Hf O Hf O O O O Hf O O O O O O O Hf O O O O Hf Hf O Pr O O Pr O O Ge O Ge O Ge O Ge O O O O Ge Ge O O O", "tags": "10111111100010110000100100100100111111000100100010111111100011001100011121121111111122221112121212122121122122222111212221212212122211211121122211111111111111111111111", "positions_angstrom": [[5.998, 10.166, 12.321], [1.604, 3.578, 8.664], [8.796, 1.612, 9.878], [9.571, 0.879, 12.341], [3.793, 5.013, 13.063], [8.421, 9.587, 9.758], [5.914, 4.325, 14.741], [6.933, 0.772, 11.599], [4.561, 6.258, 10.957], [5.848, 6.997, 9.027], [1.526, 3.075, 7.131], [8.261, 9.441, 5.4], [8.35, 1.503, 11.431], [1.726, 1.472, 7.066], [10.416, 4.591, 11.022], [3.253, 5.9, 11.838], [8.939, 3.014, 6.046], [4.393, 4.19, 7.073], [9.164, 0.213, 7.523], [5.529, 4.785, 6.014], [3.474, 0.979, 10.158], [5.599, 0.946, 6.228], [9.341, 0.075, 5.905], [0.539, 1.254, 14.386], [7.541, 5.536, 7.584], [2.897, 3.779, 6.467], [1.538, 2.621, 11.058], [0.413, 10.182, 5.643], [8.28, 0.438, 8.843], [2.25, 7.55, 15.121], [4.138, 5.215, 8.306], [7.196, 8.347, 6.032], [2.652, 7.331, 12.296], [8.479, 5.715, 12.666], [0.996, 0.186, 10.189], [2.073, 1.12, 10.966], [1.38, 9.27, 9.485], [2.766, 2.66, 14.181], [1.435, 9.415, 7.883], [3.192, 10.084, 5.995], [8.231, 4.339, 5.343], [2.323, 0.637, 12.482], [5.116, 2.912, 7.769], [6.744, 0.899, 8.558], [8.446, 6.929, 9.738], [7.1, 5.345, 6.024], [7.702, 2.66, 7.07], [7.386, 6.855, 8.528], [2.895, 8.899, 9.927], [7.171, 6.848, 5.344], [1.298, 4.002, 10.268], [5.121, 5.637, 9.55], [10.115, 2.444, 19.12], [5.106, 9.654, 11.042], [4.099, 10.004, 9.812], [10.003, 5.042, 12.57], [9.166, 8.262, 10.337], [1.708, 10.411, 6.627], [7.702, 8.119, 7.561], [9.097, 1.572, 5.254], [2.106, 1.256, 13.948], [8.908, 2.452, 20.226], [4.488, 10.1, 8.224], [6.295, 1.896, 7.367], [0.235, 8.216, 9.916], [9.039, 8.179, 11.946], [5.653, 8.899, 6.05], [4.717, 10.113, 6.615], [10.487, 3.394, 6.557], [2.364, 5.116, 10.716], [6.24, 5.816, 15.24], [6.093, 4.48, 10.082], [4.718, 5.963, 23.746], [6.612, 4.186, 18.15], [5.343, 5.829, 18.253], [6.156, 9.466, 22.219], [10.435, 9.503, 18.298], [4.911, 2.077, 16.116], [4.729, 9.608, 16.215], [5.214, 2.394, 18.304], [2.476, 7.757, 19.619], [6.228, 7.706, 18.246], [8.601, 1.132, 14.752], [8.963, 9.449, 19.771], [2.276, 5.965, 23.694], [0.906, 2.465, 22.214], [9.968, 9.465, 23.745], [5.042, 0.716, 21.928], [0.674, 9.068, 13.39], [2.531, 9.095, 16.36], [3.513, 8.136, 17.837], [10.29, 7.715, 21.931], [7.808, 0.688, 19.666], [5.043, 7.714, 21.932], [1.178, 5.887, 20.074], [10.292, 4.216, 21.93], [9.86, 9.991, 14.522], [2.276, 2.465, 23.687], [1.606, 4.779, 17.868], [8.822, 4.214, 23.323], [6.159, 2.465, 22.224], [7.928, 4.288, 19.641], [9.968, 5.964, 23.745], [5.164, 9.499, 18.382], [3.756, 9.412, 19.955], [5.042, 4.214, 21.931], [2.318, 0.713, 21.732], [6.598, 5.939, 20.063], [0.907, 5.966, 22.219], [2.276, 9.469, 23.692], [3.57, 4.212, 23.32], [7.527, 2.468, 23.701], [7.57, 4.21, 21.738], [5.234, 0.446, 13.566], [2.675, 4.322, 19.503], [7.774, 7.77, 19.56], [7.57, 0.72, 21.739], [1.08, 2.403, 19.841], [7.569, 7.715, 21.738], [4.717, 9.464, 23.743], [3.57, 0.713, 23.317], [6.418, 2.424, 20.04], [6.156, 5.964, 22.221], [7.531, 6.07, 16.183], [3.571, 7.713, 23.321], [7.526, 9.468, 23.692], [6.46, 9.495, 20.083], [2.32, 4.216, 21.733], [1.15, 9.5, 20.1], [8.821, 7.714, 23.322], [9.97, 2.463, 23.743], [10.29, 0.714, 21.927], [0.895, 7.632, 18.296], [4.995, 6.18, 16.233], [4.717, 2.462, 23.746], [3.632, 2.517, 19.759], [3.792, 6.069, 19.599], [2.639, 0.624, 19.612], [7.527, 5.966, 23.694], [8.791, 8.043, 14.689], [9.057, 6.116, 19.256], [2.319, 7.714, 21.737], [0.907, 9.465, 22.218], [8.822, 0.714, 23.322], [6.589, 0.648, 18.096], [6.241, 4.475, 12.352], [1.762, 10.389, 17.874], [4.103, 4.141, 17.894], [3.488, 4.325, 15.384], [9.697, 1.04, 18.386], [10.18, 6.064, 16.601], [8.885, 7.147, 16.282], [0.269, 9.433, 16.163], [4.702, 0.592, 15.247], [6.451, 6.633, 13.818], [7.889, 7.513, 13.138], [0.49, 6.117, 13.277], [9.454, 2.196, 13.641], [4.088, 0.714, 18.225], [2.876, 0.212, 15.004], [9.722, 3.882, 18.464], [8.153, 2.882, 12.314], [1.473, 7.548, 13.542], [0.197, 5.804, 18.332], [10.185, 3.783, 13.638], [8.748, 8.311, 17.592], [6.846, 8.976, 12.98]]}, "structure_after_r2SCAN": {"cell_angstrom": [10.5, 10.5, 29.0], "elements": "Si O O O O O O O O O Si O Si O O Si Si Si O O O O Si O O O O O Si O O Si O O O Si Si O O O O O O O O Si O Si O O Si Si Si O Si Si Si Si O O Si O O Si O O O Si O O Si O O O Hf Hf Hf O O Hf Hf O O O O Hf O O O Hf O O Hf O O O Hf O O Hf Hf Hf O Hf O O O O Hf O Hf O O O Hf Hf O O O O Hf O Hf O Hf O O O O Hf O O O O O O O Hf O O O O Hf Hf O Pr O O Pr O O Ge O Ge O Ge O Ge O O O O Ge Ge O O O", "tags": "10111111100010110000100100100100111111000100100010111111100011001100011121121111111122221112121212122121122122222111212221212212122211211121122211111111111111111111111", "positions_angstrom": [[6.021, 10.055, 12.21], [1.604, 3.578, 8.664], [8.817, 1.612, 9.856], [9.599, 0.818, 12.294], [3.855, 4.936, 13.04], [8.451, 9.573, 9.731], [5.984, 4.142, 14.615], [7.001, 0.62, 11.504], [4.631, 6.129, 10.95], [5.848, 6.997, 9.027], [1.526, 3.075, 7.131], [8.261, 9.441, 5.4], [8.371, 1.436, 11.399], [1.726, 1.472, 7.066], [10.404, 4.531, 10.942], [3.306, 5.796, 11.808], [8.939, 3.014, 6.046], [4.393, 4.19, 7.073], [9.164, 0.213, 7.523], [5.529, 4.785, 6.014], [3.454, 0.939, 10.136], [5.599, 0.946, 6.228], [9.341, 0.075, 5.905], [0.549, 1.15, 14.338], [7.541, 5.536, 7.584], [2.897, 3.779, 6.467], [1.5, 2.55, 11.04], [0.413, 10.182, 5.643], [8.28, 0.438, 8.843], [2.277, 7.396, 14.952], [4.138, 5.215, 8.306], [7.196, 8.347, 6.032], [2.674, 7.229, 12.189], [8.465, 5.635, 12.526], [0.954, 0.145, 10.135], [2.037, 1.057, 10.918], [1.365, 9.226, 9.467], [2.772, 2.54, 14.026], [1.435, 9.415, 7.883], [3.192, 10.084, 5.995], [8.231, 4.339, 5.343], [2.283, 0.5, 12.4], [5.116, 2.912, 7.769], [6.744, 0.899, 8.558], [8.444, 6.914, 9.731], [7.1, 5.345, 6.024], [7.702, 2.66, 7.07], [7.386, 6.855, 8.528], [2.876, 8.862, 9.916], [7.171, 6.848, 5.344], [1.298, 3.937, 10.255], [5.173, 5.596, 9.507], [10.225, 2.241, 18.839], [5.119, 9.568, 10.951], [4.075, 9.965, 9.784], [9.984, 4.958, 12.481], [9.179, 8.244, 10.307], [1.708, 10.411, 6.627], [7.702, 8.119, 7.561], [9.097, 1.572, 5.254], [2.1, 1.144, 13.854], [9.04, 2.254, 19.966], [4.488, 10.1, 8.224], [6.295, 1.896, 7.367], [0.243, 8.152, 9.89], [9.037, 8.163, 11.913], [5.653, 8.899, 6.05], [4.717, 10.113, 6.615], [10.487, 3.394, 6.557], [2.399, 4.994, 10.732], [6.298, 5.637, 15.082], [6.185, 4.448, 9.949], [4.848, 5.752, 23.474], [6.727, 3.971, 17.907], [5.459, 5.625, 18.049], [6.287, 9.255, 21.948], [10.531, 9.301, 18.066], [4.939, 1.938, 15.926], [4.816, 9.438, 15.973], [5.328, 2.19, 18.075], [2.596, 7.551, 19.355], [6.33, 7.503, 18.014], [8.61, 1.011, 14.704], [9.082, 9.249, 19.548], [2.406, 5.754, 23.423], [1.036, 2.254, 21.942], [10.098, 9.254, 23.474], [5.172, 0.505, 21.656], [0.708, 8.98, 13.24], [2.61, 8.927, 16.152], [3.62, 7.949, 17.594], [10.421, 7.504, 21.66], [7.93, 0.487, 19.394], [5.173, 7.503, 21.661], [1.29, 5.664, 19.801], [10.422, 4.005, 21.658], [9.859, 9.862, 14.358], [2.406, 2.254, 23.416], [1.744, 4.595, 17.584], [8.952, 4.002, 23.051], [6.289, 2.254, 21.953], [8.062, 4.083, 19.366], [10.098, 5.753, 23.474], [5.277, 9.292, 18.127], [3.876, 9.203, 19.707], [5.172, 4.002, 21.66], [2.448, 0.501, 21.461], [6.731, 5.73, 19.807], [1.037, 5.754, 21.948], [2.406, 9.257, 23.421], [3.7, 4.001, 23.049], [7.657, 2.256, 23.43], [7.7, 3.999, 21.467], [5.246, 0.387, 13.4], [2.784, 4.113, 19.244], [7.892, 7.573, 19.304], [7.7, 0.509, 21.467], [1.193, 2.201, 19.557], [7.699, 7.503, 21.466], [4.847, 9.253, 23.472], [3.7, 0.502, 23.046], [6.549, 2.202, 19.783], [6.286, 5.752, 21.95], [7.609, 5.867, 16.002], [3.701, 7.502, 23.05], [7.657, 9.257, 23.421], [6.585, 9.3, 19.816], [2.45, 4.005, 21.462], [1.274, 9.285, 19.842], [8.951, 7.503, 23.05], [10.1, 2.252, 23.471], [10.421, 0.503, 21.656], [1.002, 7.429, 18.041], [5.063, 6.019, 16.07], [4.847, 2.251, 23.475], [3.753, 2.313, 19.522], [3.901, 5.869, 19.375], [2.761, 0.416, 19.358], [7.657, 5.755, 23.423], [8.801, 7.914, 14.551], [9.178, 5.907, 18.997], [2.449, 7.503, 21.466], [1.037, 9.254, 21.946], [8.952, 0.503, 23.051], [6.704, 0.443, 17.829], [6.275, 4.384, 12.234], [1.854, 10.207, 17.642], [4.224, 3.946, 17.692], [3.589, 4.146, 15.27], [9.794, 0.832, 18.127], [10.276, 5.872, 16.34], [8.962, 6.947, 16.071], [0.315, 9.257, 15.958], [4.732, 0.45, 15.067], [6.453, 6.483, 13.68], [7.873, 7.41, 13.028], [0.451, 6.042, 13.187], [9.453, 2.1, 13.623], [4.205, 0.506, 17.987], [2.914, 0.092, 14.871], [9.844, 3.679, 18.184], [8.103, 2.775, 12.305], [1.468, 7.446, 13.4], [0.319, 5.607, 18.055], [10.148, 3.7, 13.552], [8.841, 8.104, 17.386], [6.8, 8.846, 12.912]]}, "notes_on_the_results": {"known_limit": "Where our DFT code holds a lanthanide's 4f shell in the core, it uses pslibrary's PAW files with an added f projector. That projector was set by agreement with VASP, so a repeat in VASP isn't wholly independent. "}, "run_times": ["melt and quench of 2 cells with the learned potential PET-MAD, 64 runs (167 atoms): 2,354 to 7,652 s each on 4 vCPUs (AMD EPYC, Intel Xeon).", "r²SCAN relaxation in our DFT code, 128 runs (167 atoms): 115 to 1,089 s each on 16 vCPUs (AMD EPYC, Intel Xeon).", "HSE06 single point in our DFT code, 4 runs (167 atoms): 449 to 905 s each on 16 vCPUs (AMD EPYC, Intel Xeon)."]}